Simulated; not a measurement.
{"formula": "Mn3O2F4", "space_group": "P2_1/c", "property": "relaxed structure and formation energy", "method": {"name": "r²SCAN+U (U = 1.7 eV on Mn)", "program": "dft", "known_error": "On oxides and halides with a U in our tests, it missed measured formation enthalpies by 0.03 eV per atom and volumes by 1% on average. Its competing phases and elements may have used any of our builds. Put on one zero, their energies agreed within 0.13 meV per atom in nine of ten, but about one magnetic run in fifty ended in another state."}, "notes": ["A learned potential took the relaxation's first steps, and DFT finished it. No distortion of lower symmetry was looked for, except any that an order of spins or orbitals brings, so the crystal may be unstable against one.", "The hull is built from a list of measured and predicted phases of these elements, in the same method. Most of those were relaxed by a learned potential and then loosely by DFT, which in a few left the potential's cell as it was.", "The energies of the metals with a U, and of O₂, F₂ and Cl₂, each have a shift that is fitted to measured formation enthalpies.", "In our tests on fluorides of Cr and Co, the method favoured the metal's higher valence by about 0.2 eV per metal atom, which bears on the energy above the hull.", "A label such as Mn1 counts that element's sites, in the structure's order.", "The formation energy is relative to Mn's fitted energy, O₂'s fitted energy and F₂'s fitted energy.", "The relaxed crystal is itself among the listed phases, one from the Materials Project.", "r²SCAN+U can choose the wrong magnetic order, or give one to a crystal that really has none."], "caution": "Some of these results are doubtful; see the notes after them.", "values": {"formation_energy_eV_per_atom": -2.547, "energy_above_hull_meV_per_atom": 34, "band_gap_eV": 0.0, "states_at_fermi_level_per_eV_per_atom": 0.05, "unenhanced_sommerfeld_coefficient_mJ_per_K2_per_mol_of_atoms": 0.11, "density_g_per_cm3": 4.36, "volume_Å3_per_atom": 11.55, "magnetic_order": "ferromagnetic", "kind_of_order_is_decided_in_this_method": false, "net_moment_μB_per_formula_unit": 13.0, "dimensions_of_bonding": 3, "is_polar": false, "nearest_neighbours_Å": {"Mn–O": 1.89, "Mn–F": 1.99}, "neighbours": {"Mn1": "2 O at 2.04 Å and 4 F (2 at 2.05 and 2 at 2.15 Å) [MnO₂F₄ octahedron, angles 80 to 100°]", "Mn2": "2 O at 1.89 Å and 4 F at 1.99 to 2.21 Å [MnO₂F₄ octahedron, uneven bonds, angles 73 to 109°]", "O": "3 Mn (2 at 1.89 and 1 at 2.04 Å)", "F1": "3 Mn (1 at 1.99, 1 at 2.15 and 1 at 2.21 Å)", "F2": "3 Mn (1 at 2.00, 1 at 2.05 and 1 at 2.20 Å)"}, "shortest_distances_of_other_pairs_Å": {"Mn–Mn": 3.14}, "lowest_mixture_of_other_formulas": [{"formula": "MnF2", "space_group": "P4_2/mnm", "share_of_atoms": 0.667, "formation_energy_eV_per_atom": -2.953, "structure_is_from": "the Materials Project"}, {"formula": "MnO2", "space_group": "P4_2/mnm", "share_of_atoms": 0.333, "formation_energy_eV_per_atom": -1.836, "structure_is_from": "the Materials Project"}], "energy_above_that_mixture_meV_per_atom": 34}, "structure": {"cell": {"a": 4.712, "b": 4.585, "c": 10.596, "beta": 114.76}, "sites": [["Mn", "2a", 0, 0, 0], ["Mn", "4e", 0.3606, 0.0216, 0.3248], ["O", "4e", 0.361, 0.6737, 0.6677], ["F", "4e", 0.0546, 0.7353, 0.3359], ["F", "4e", 0.3066, 0.1979, 0.486]], "relaxed_in": "r²SCAN+U (U = 1.7 eV on Mn)", "before_relaxation": {"source": "a calculated one from the Materials Project", "space_group": "P-1", "cell": {"a": 4.665, "b": 4.784, "c": 9.778, "alpha": 87.42, "beta": 89.85, "gamma": 89.93}, "sites": [["Mn", "1a", 0, 0, 0], ["Mn", "1h", 0.5, 0.5, 0.5], ["Mn", "2i", 0.0193, 0.9653, 0.6756], ["Mn", "2i", 0.4802, 0.4634, 0.1753], ["O", "2i", 0.1731, 0.1969, 0.1686], ["O", "2i", 0.3254, 0.7044, 0.6734], ["F", "2i", 0.1899, 0.1786, 0.5137], ["F", "2i", 0.2328, 0.2217, 0.8366], ["F", "2i", 0.2643, 0.7213, 0.3313], ["F", "2i", 0.3068, 0.6813, 0.0136]]}}, "notes_on_the_results": {"notes": ["The states at the Fermi level are averaged over about 0.1 eV. Its bands overlap so little that this average may be what gives it most of them, so they and the Sommerfeld coefficient are only rough.", "The crystal's relaxation began in space group P-1 with 18 atoms in the primitive cell, and ended within 0.03 Å of the higher symmetry of space group P2_1/c.", "Through its 2 O and 4 F, each Mn shares edges with 2 Mn, and corners with 8 Mn (Mn–O/F–Mn 120 to 136°).", "Another structure of this formula, one from the Materials Project in space group P4_2/mnm, lies 4 meV per atom below the crystal, which counts as a tie, and its volume is about 3% larger.", "Occupations of the d shells' natural orbitals, out of 1 for each spin, with U = 1.7 eV on Mn: Mn1, majority 1.00 × 2, 0.99, 0.98, 0.85 and minority 0.12, 0.07, 0.04, 0.03, 0.02; Mn2, majority 1.00, 0.99 × 2, 0.98, 0.58 and minority 0.19, 0.09, 0.08, 0.05, 0.04.", "The electrons with a U may settle in several states, and this is the lowest that a search found in this cell.", "It has no gap, as the valence and conduction bands overlap, by at least 0.11 eV.", "The crystal comes out as a metal with its U, which suits insulators: a U favours moments, and an order of charges or orbitals that would open a gap can be missed."]}, "run_times": {"relaxation_and_ground_state": ["The learned potential PET-OMat, first guess at the structure, which DFT may not use (18 atoms): 12 s on 4 vCPUs (AMD EPYC).", "r²SCAN+U single point, 20 runs (spin-polarised): from 9 s (18 atoms, 50 k-points) to 53 s (36 atoms, 96 k-points) on 16 vCPUs (AMD EPYC), summing to 9.2 min.", "r²SCAN+U single point, 2 runs (18 atoms, 24 k-points, spin-polarised, light settings): 17 to 21 s each on 4 vCPUs (AMD EPYC).", "r²SCAN+U search for the lowest filling of the orbitals, 2 runs (18 atoms, 12 k-points, spin-polarised, light settings): 23 to 25 s each on 4 vCPUs (AMD EPYC).", "r²SCAN+U relaxation, 5 runs (spin-polarised): from 55 s (36 atoms, 48 k-points, 10 steps) to 1.9 min (36 atoms, 90 k-points, 2 steps) on 16 vCPUs (AMD EPYC), summing to 6.9 min.", "r²SCAN+U single point with band energies, 5 runs (18 atoms, 448 k-points, spin-polarised): from 25 s (bands at 10 k-points) to 45 s (bands at 304 k-points) on 16 vCPUs (AMD EPYC), summing to 2.7 min.", "Together these used 5.1 vCPU-hours."]}}